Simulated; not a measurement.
{"formula": "NaCaMnBr6", "space_group": "P312", "property": "band gap", "method": {"name": "HSE06, without phonons or spin–orbit coupling", "program": "The DFT code, with its own PAW data", "known_error": "We have no test on such magnets, and in our tests on 44 magnetic insulators of 3d metals HSE06 missed the measured gap by 0.7 eV on average."}, "notes": ["HSE06 can hold up moments and open a false gap in a compound that is really a metal, as many with one d electron or a mixed valence are.", "The remaining notes are on the crystal's structure and ground state.", "r²SCAN+U+rVV10 can choose the wrong magnetic order, or give one to a crystal that really has none."], "caution": "The crystal's structure or ground state is in some doubt; see the notes after the results.", "values": {"band_gap_eV": 0.34, "gap_type": null, "least_direct_gap_eV": null, "sizes_of_the_largest_moments_within_atomic_spheres_μB": {"Mn": 4.18, "Br": 0.13}}, "structure": {"cell": {"a": 6.96, "c": 6.319}, "sites": [["Na", "1a", 0, 0, 0], ["Ca", "1d", "1/3", "2/3", 0.5], ["Mn", "1f", "2/3", "1/3", 0.5], ["Br", "6l", 0.3675, 0.0286, 0.7417]], "relaxed_in": "r²SCAN+U+rVV10 (U = 1.7 eV on Mn)", "starting_structure": "a calculated one from the Alexandria database"}, "ground_state": {"method": "r²SCAN+U+rVV10", "program": "dft", "energy_above_hull_meV_per_atom": 80, "band_gap_eV": 0.0, "magnetic_order": "ferromagnetic"}, "notes_on_the_results": {"notes": ["By itself the majority spin has a gap of 0.34 eV, and the minority spin one of 4.24.", "The band edges were sought over the whole zone, but the least direct gap wasn't.", "HSE06's state is the lowest that the DFT code found in a search among other orbitals, spin states and valences, in the ground state's cell and magnetic order.", "It lies 11 meV per atom below the state that HSE06 reaches without a search, which has no gap.", "Its electrons have less symmetry than the structure, which wasn't relaxed in that state.", "A distortion would probably widen the gap.", "The DFT code warns that a still lower state of the electrons may exist.", "The search can miss a lower state, and doesn't try orders of the charges or orbitals that need a larger cell.", "The gap is from a k-mesh of 80 points, and changes by under 1% on one of 252.", "The remaining notes are on the crystal's structure and ground state.", "The Mn ions lie on a symmetry axis and, by a rough count from the net moment, may have their d level partly filled. Uniform strains that split it led to no clearly lower state, but no run started from a Jahn–Teller distortion that alternates from ion to ion. So r²SCAN+U+rVV10 could have missed a gap that needs such a distortion, or an order of the orbitals or charges.", "The crystal comes out as a metal with its U, which suits insulators: a U favours moments, and an order of charges or orbitals that would open a gap can be missed."]}, "run_times": {"this_property": ["HSE06 single point (9 atoms, 80 k-points, spin-polarised): 21 s on 16 vCPUs (Intel Xeon).", "HSE06 search for a lower state of the electrons (9 atoms, 80 k-points, spin-polarised): 4.3 min on 16 vCPUs (Intel Xeon).", "HSE06 single point with a search for the band edges (9 atoms, 80 k-points, spin-polarised): 25 s on 16 vCPUs (Intel Xeon).", "HSE06 single point with a search for the band edges, on a denser k-mesh (9 atoms, 252 k-points, spin-polarised): 2.0 min on 16 vCPUs (Intel Xeon).", "Together these used 1.9 vCPU-hours."]}}